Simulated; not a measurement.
{"material": "amorphous SiO₂/largely crystalline HfO₂ with an oxide layer of Ag", "family": "dipole layers between amorphous silica and largely crystalline hafnia", "design": {"dopant": "Ag", "codopant": null, "share": 50}, "added_cations_1e14_per_cm2": {"Ag": 7.26}, "method": "Learned potentials made this structure. NEP89 quenched the two films, and PET-MAD relaxed them, and then, with every mass set to 25 u, melted the middle of the stack at 5000 K, held it at 3200 K for 4.5 ps, cooled it to 1400 K in 9 ps and then to 100 K, and relaxed it. r²SCAN at 500 eV (PAW, Γ point, dipole correction) then relaxed it for up to 12 steps, towards 0.12 eV/Å. Atoms tagged 0 stayed where the potentials put them, and those tagged 2 moved as one body. The undoped stacks' and crystalline oxides' values were calculated beforehand in the DFT code, with the same PAW files. A threshold shift is the vacuum step of a blank, which is the same stack with a layer of HfO₂, less this stack's.", "check_against_measurements": "This method missed its check: for six elements, differences between mean shifts were 0.32 V off, where 0.25 was allowed and predicting no change gives 0.44. That supports a large change's direction, and not its size. The other quantities are unchecked. No measured shift was compared for Ag.", "limits": "There is no silicon channel, gate metal or fixed charge, and the layer was put at the interface by hand. The potentials have no explicit long-range electrostatics. PET-MAD's energies favour large dipoles more than r²SCAN's do, so it probably exaggerates differences between layers. The slab's free faces can set its gap. The melt's height is fixed by an assumed volume for each oxide, which the added thickness mostly repeats.", "note": "This is one small glass. Its step scatters from glass to glass by 0.6 to 1.2 V, depending on the layer, so only the mean of many is a prediction. A state's shares are as the DFT code divides it among the atoms, and another division would give other shares.", "zero_of_the_shifts": "The blank only adds HfO₂ to HfO₂, which should shift nothing, yet its vacuum step lies 0.26 ± 0.05 V from that of the stack with no layer, for an unknown cause. So the zero of these shifts is unsure by about that much, and those from the blank were mostly more negative than the measured ones.", "threshold_shift_of_all_cells_V": {"mean": -0.943, "standard_error": 0.082, "cells": 121, "mean_from_the_stack_with_no_layer": -0.669}, "r2SCAN": {"vacuum_step_hafnia_less_silica_eV": -1.272, "slab_gap_eV": 1.85, "highest_filled_state_shares": {"O": 0.41, "Si": 0.02, "Hf": 0.01, "Ag": 0.56}, "lowest_empty_state_shares": {"O": 0.34, "Si": 0.02, "Hf": 0.03, "Ag": 0.61}, "threshold_shift_V": -0.017, "largest_force_left_eV_per_angstrom": 1.434, "dopants": {"Ag": {"effective_coordination_number": 3.11, "oxygen_bond_angstrom": 2.31, "share_of_its_oxygens_on_Si": 0.56, "share_of_its_oxygens_on_Hf": 0.5}}, "Si_O_Si_bridges": 45, "oxygens_on_one_Si": 6, "O_O_bonds": 0}, "structure_from_the_learned_potentials": {"cell_angstrom": [10.5, 10.5, 28.0], "elements": "O O O Si O Si Si Si Si O O O Si O O Si O O Si O Si O O Si O Si O Si O Si O O O O O Si O O Si O Si O O O O O O Si O O O O O O O Si O Si Si Si Si O Si O O O O O Si O O O O Hf O Hf Hf O O O O O O O O O Hf Hf O O O Hf O Hf O O O O Hf O Hf O O O Hf O Hf Hf O O O O Hf Hf Hf O Hf Hf O Hf O O O Hf Hf Hf O O O Hf O Hf O O O O O O O O Hf O O O O O Ag O Ag Ag Ag Ag O Ag Ag Ag", "tags": "101001111001011111000011000010001111110101010010000100011110101101010100221221221222211121211122222122112111212212211112111122121221112121111222111111111111", "positions_angstrom": [[3.195, 5.544, 9.637], [8.64, 5.703, 7.3], [2.446, 9.938, 8.899], [5.654, 4.928, 6.491], [6.681, 10.021, 8.6], [6.1, 1.032, 8.894], [0.62, 3.903, 11.831], [3.929, 6.556, 10.698], [1.811, 4.924, 9.032], [6.353, 4.644, 7.937], [8.553, 8.902, 7.182], [0.331, 2.295, 11.866], [1.719, 0.686, 8.281], [6.994, 0.943, 12.532], [5.724, 2.96, 13.912], [10.348, 8.929, 10.744], [4.644, 0.78, 9.616], [0.587, 10.212, 11.431], [2.967, 1.622, 5.712], [2.766, 3.223, 5.401], [8.082, 9.222, 8.68], [2.188, 3.916, 7.77], [7.635, 7.79, 9.411], [1.172, 1.153, 11.108], [8.873, 7.211, 5.153], [7.969, 4.474, 8.147], [9.904, 9.843, 5.141], [2.728, 4.519, 6.355], [9.688, 4.649, 12.001], [0.227, 0.651, 5.682], [0.451, 7.987, 6.523], [4.494, 1.259, 5.219], [7.349, 3.576, 11.946], [9.273, 9.682, 9.707], [8.428, 4.526, 9.677], [2.384, 8.372, 9.121], [1.068, 1.53, 9.506], [6.844, 8.734, 11.758], [8.563, 2.838, 5.759], [2.711, 1.24, 11.487], [8.208, 5.837, 5.73], [7.095, 1.897, 9.744], [2.876, 1.287, 7.306], [4.959, 2.403, 11.591], [8.455, 3.114, 7.373], [5.592, 3.574, 5.625], [1.562, 4.326, 13.064], [9.53, 8.482, 5.969], [0.432, 0.506, 7.298], [6.58, 5.996, 5.682], [1.726, 0.815, 5.02], [0.894, 8.151, 9.745], [4.114, 5.325, 6.616], [0.811, 6.047, 8.309], [7.326, 1.817, 5.344], [6.919, 7.407, 10.806], [4.734, 10.266, 12.073], [4.261, 1.012, 11.149], [6.242, 9.982, 12.625], [1.43, 6.865, 7.057], [6.314, 2.45, 12.486], [1.761, 5.754, 5.906], [8.24, 4.719, 11.273], [1.099, 4.232, 10.3], [8.563, 4.352, 5.074], [3.472, 6.216, 12.201], [5.712, 1.647, 7.458], [5.524, 6.636, 10.514], [5.797, 2.002, 5.887], [9.907, 7.941, 11.911], [2.737, 7.598, 7.687], [9.898, 2.016, 5.378], [8.291, 3.124, 21.166], [9.765, 10.123, 22.551], [4.056, 10.017, 17.658], [9.767, 3.123, 22.551], [1.928, 8.373, 21.448], [6.834, 8.512, 19.267], [0.561, 4.871, 22.919], [3.041, 6.623, 21.163], [6.942, 3.132, 17.31], [5.762, 6.625, 20.97], [8.62, 1.375, 22.98], [3.368, 4.873, 22.978], [8.289, 6.626, 21.167], [9.461, 3.047, 17.161], [5.665, 3.268, 18.832], [4.969, 10.055, 15.708], [0.56, 8.374, 22.922], [9.599, 8.416, 19.207], [5.76, 10.124, 20.97], [5.575, 10.247, 18.896], [4.596, 4.842, 18.278], [0.39, 6.573, 18.828], [0.514, 3.123, 20.963], [5.809, 1.373, 22.926], [3.043, 3.124, 21.163], [8.62, 8.376, 22.98], [4.514, 3.122, 22.553], [1.721, 2.916, 17.185], [7.178, 1.375, 21.455], [3.367, 1.374, 22.976], [3.45, 8.048, 10.261], [1.658, 6.728, 17.224], [7.179, 4.874, 21.453], [1.68, 1.32, 19.293], [5.637, 6.476, 18.841], [0.236, 10.145, 18.871], [0.511, 10.122, 20.964], [9.441, 6.817, 17.329], [0.512, 6.624, 20.964], [8.621, 4.876, 22.979], [8.244, 8.359, 17.762], [7.176, 8.375, 21.456], [1.93, 4.872, 21.448], [4.433, 1.684, 18.658], [2.746, 8.357, 17.511], [2.81, 1.265, 17.437], [9.658, 1.438, 19.113], [4.512, 10.123, 22.554], [1.62, 8.414, 19.299], [6.991, 4.868, 19.344], [4.243, 7.816, 18.697], [8.349, 4.965, 17.33], [1.929, 1.374, 21.447], [9.765, 6.624, 22.551], [8.792, 5.269, 15.378], [5.809, 4.873, 22.924], [1.605, 4.866, 19.35], [4.512, 6.622, 22.554], [5.764, 3.123, 20.969], [8.285, 1.49, 17.681], [3.809, 1.111, 15.658], [6.929, 6.673, 17.325], [3.367, 8.373, 22.976], [1.538, 10.104, 17.274], [0.56, 1.374, 22.919], [6.941, 1.309, 19.277], [9.676, 4.868, 18.862], [6.58, 10.215, 17.097], [0.434, 3.184, 18.771], [3.04, 10.124, 21.164], [8.289, 10.124, 21.167], [5.808, 8.373, 22.929], [7.717, 6.218, 11.604], [6.14, 9.572, 14.173], [1.282, 6.839, 12.395], [9.182, 10.149, 17.321], [2.771, 4.838, 16.812], [9.146, 6.745, 13.715], [7.194, 4.201, 14.66], [9.206, 1.746, 9.481], [3.788, 8.432, 15.69], [3.698, 7.269, 13.976], [0.374, 4.588, 14.939], [3.665, 3.78, 13.548]]}, "structure_after_r2SCAN": {"cell_angstrom": [10.5, 10.5, 28.0], "elements": "O O O Si O Si Si Si Si O O O Si O O Si O O Si O Si O O Si O Si O Si O Si O O O O O Si O O Si O Si O O O O O O Si O O O O O O O Si O Si Si Si Si O Si O O O O O Si O O O O Hf O Hf Hf O O O O O O O O O Hf Hf O O O Hf O Hf O O O O Hf O Hf O O O Hf O Hf Hf O O O O Hf Hf Hf O Hf Hf O Hf O O O Hf Hf Hf O O O Hf O Hf O O O O O O O O Hf O O O O O Ag O Ag Ag Ag Ag O Ag Ag Ag", "tags": "101001111001011111000011000010001111110101010010000100011110101101010100221221221222211121211122222122112111212212211112111122121221112121111222111111111111", "positions_angstrom": [[3.124, 5.516, 9.767], [8.64, 5.703, 7.3], [2.525, 9.97, 8.89], [5.654, 4.928, 6.491], [6.681, 10.021, 8.6], [6.133, 1.05, 8.885], [0.646, 3.942, 11.797], [3.937, 6.565, 10.725], [1.788, 4.913, 9.034], [6.353, 4.644, 7.937], [8.553, 8.902, 7.182], [0.421, 2.322, 11.92], [1.719, 0.686, 8.281], [7.263, 0.762, 11.955], [6.341, 2.241, 13.986], [10.388, 9.013, 10.638], [4.727, 0.811, 9.698], [0.661, 10.237, 11.388], [2.967, 1.622, 5.712], [2.766, 3.223, 5.401], [8.082, 9.222, 8.68], [2.188, 3.916, 7.77], [7.669, 7.788, 9.398], [1.248, 1.197, 11.126], [8.873, 7.211, 5.153], [7.969, 4.474, 8.147], [9.904, 9.843, 5.141], [2.728, 4.519, 6.355], [9.708, 4.665, 11.989], [0.227, 0.651, 5.682], [0.451, 7.987, 6.523], [4.494, 1.259, 5.219], [7.435, 3.56, 11.924], [9.259, 9.758, 9.676], [8.479, 4.514, 9.653], [2.4, 8.402, 9.095], [1.109, 1.539, 9.518], [6.754, 8.568, 11.773], [8.563, 2.838, 5.759], [2.79, 1.281, 11.512], [8.208, 5.837, 5.73], [7.134, 2.0, 9.642], [2.876, 1.287, 7.306], [5.09, 2.424, 11.718], [8.455, 3.114, 7.373], [5.592, 3.574, 5.625], [1.625, 4.526, 12.911], [9.53, 8.482, 5.969], [0.432, 0.506, 7.298], [6.58, 5.996, 5.682], [1.726, 0.815, 5.02], [0.865, 8.245, 9.59], [4.114, 5.325, 6.616], [0.811, 6.047, 8.309], [7.326, 1.817, 5.344], [6.884, 7.334, 10.727], [4.821, 10.324, 12.176], [4.346, 1.064, 11.225], [6.406, 9.957, 12.53], [1.43, 6.865, 7.057], [6.603, 2.241, 12.339], [1.761, 5.754, 5.906], [8.293, 4.72, 11.24], [1.012, 4.171, 10.222], [8.563, 4.352, 5.074], [3.739, 6.362, 12.327], [5.712, 1.647, 7.458], [5.496, 6.621, 10.317], [5.797, 2.002, 5.887], [9.962, 7.97, 11.734], [2.737, 7.598, 7.687], [9.898, 2.016, 5.378], [8.453, 4.415, 20.59], [9.927, 11.414, 21.975], [4.262, 11.242, 17.054], [9.929, 4.414, 21.975], [2.09, 9.664, 20.872], [6.945, 9.774, 18.692], [0.723, 6.162, 22.342], [3.203, 7.914, 20.587], [7.123, 4.354, 16.81], [5.924, 7.916, 20.393], [8.782, 2.666, 22.403], [3.531, 6.164, 22.401], [8.451, 7.918, 20.591], [9.703, 4.272, 16.608], [5.808, 4.522, 18.287], [5.232, 11.307, 15.135], [0.722, 9.665, 22.346], [9.733, 9.652, 18.588], [5.923, 11.415, 20.394], [5.761, 11.567, 18.319], [4.754, 6.062, 17.698], [0.516, 7.852, 18.221], [0.676, 4.414, 20.387], [5.971, 2.664, 22.35], [3.205, 4.415, 20.587], [8.782, 9.667, 22.404], [4.677, 4.413, 21.977], [1.951, 4.219, 16.628], [7.34, 2.666, 20.879], [3.53, 2.665, 22.4], [3.364, 8.037, 10.321], [1.711, 8.026, 16.593], [7.342, 6.165, 20.877], [1.856, 2.605, 18.719], [5.74, 7.752, 18.281], [0.406, 11.394, 18.292], [0.674, 11.413, 20.388], [9.522, 8.031, 16.697], [0.674, 7.915, 20.388], [8.783, 6.167, 22.402], [8.356, 9.623, 17.149], [7.338, 9.666, 20.88], [2.092, 6.163, 20.872], [4.605, 2.927, 18.09], [2.849, 9.638, 16.797], [2.981, 2.522, 16.861], [9.829, 2.701, 18.587], [4.674, 11.414, 21.978], [1.773, 9.715, 18.696], [7.141, 6.132, 18.768], [4.275, 8.899, 17.928], [8.391, 6.239, 16.888], [2.091, 2.665, 20.871], [9.927, 7.915, 21.975], [8.443, 6.008, 14.925], [5.971, 6.164, 22.347], [1.777, 6.164, 18.761], [4.674, 7.913, 21.977], [5.926, 4.414, 20.393], [8.493, 2.725, 17.142], [3.94, 2.367, 15.084], [7.038, 7.934, 16.8], [3.529, 9.664, 22.399], [1.69, 11.422, 16.681], [0.722, 2.665, 22.343], [7.116, 2.594, 18.732], [9.845, 6.126, 18.317], [6.797, 11.474, 16.584], [0.632, 4.467, 18.214], [3.202, 11.415, 20.588], [8.451, 11.416, 20.591], [5.97, 9.664, 22.352], [7.663, 6.162, 11.536], [6.483, 9.963, 14.126], [1.368, 6.867, 12.597], [9.375, 11.412, 16.771], [2.961, 6.213, 16.165], [9.248, 7.226, 13.506], [7.131, 4.373, 14.385], [9.256, 1.796, 9.487], [3.802, 9.776, 14.985], [3.792, 8.074, 13.696], [0.389, 5.138, 14.781], [3.956, 4.134, 13.464]]}, "run_times": ["melt and quench of 2 cells with the learned potential PET-MAD, 64 runs (156 atoms): 2,082 to 5,046 s each on 4 vCPUs (AMD EPYC, Intel Xeon).", "r²SCAN relaxation, 124 runs (156 atoms): 103 to 966 s each on 16 vCPUs (AMD EPYC, Intel Xeon).", "HSE06 single point, 4 runs (156 atoms): 426 to 676 s each on 16 vCPUs (AMD EPYC, Intel Xeon)."]}